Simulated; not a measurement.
{"formula": "TiTaNbRh", "space_group": "F-43m", "property": "optical response and colour of a metal", "method": {"name": "r²SCAN", "program": "dft", "known_error": "In our tests on 21 metals, its reflectance near 633 nm missed the measured one by 4 percentage points in the median, but by 19 to 28 in copper, TiN and AuAl₂, and in an earlier test by 38 in VN."}, "notes": ["The spectrum is that of independent particles, without local fields or spin–orbit coupling. The free electrons' damping isn't calculated, but taken as 0.1 eV. The transitions between bands are smeared by 0.1 eV, and their lifetimes, which would smooth peaks and dips, are left out.", "A reflectance is a flat surface's at normal incidence, and the colour is that of its mirror reflection in daylight. They and ε are means over polarisations. The film is free-standing and has that mean ε, and the sunlight is AM1.5G. The sphere is far smaller than the wavelength, and a value for a range is a mean over photon energy. The dip is the lowest clear local minimum from 390 to 750 nm, and its place is only rough.", "The lowest plasmon is taken as the first energy at which ε₁ rises through zero with an ε₂ under 2, or under 5 if that zero is sharp. The strongest peak of energy loss can lie far higher. Over 8 eV ε₁ often grazes zero, so the plasmon can be many eV wide, and another zero could have counted. Its energy hasn't been tested against measurement."], "values": {"unscreened_plasma_energy_of_free_electrons_eV": 4.64, "lowest_plasmon_eV": 10.65, "interband_onset_eV": null, "reflectance_percent": {"450 nm": 65, "550 nm": 69, "633 nm": 69, "650 nm": 68}, "permittivity_at_633_nm": {"ε1": -9.7, "ε2": 46}, "dip_in_reflectance": {"wavelength_nm": 740, "reflectance_percent": 61}, "interband_ε2": {"0.5 eV": 80, "0.75 eV": 67, "1 eV": 73, "1.25 eV": 68, "1.5 eV": 36, "2 eV": 43, "3 eV": 17, "5 eV": 13}, "plasmonic_quality_−ε1/ε2_at_633_nm": 0.21, "colour_CIELAB": {"L*": 86, "a*": -1, "b*": 4, "C*": 4}, "sunlight_absorbed_by_an_opaque_piece_percent": 32, "daylight_through_a_10_nm_film_percent": 11, "absorption_of_a_small_sphere_in_water_um2_per_um3": {"400 to 700 nm": 10, "700 to 1350 nm": 2.9}, "mean_interband_ε2_from_800_to_2500_nm": 66}, "structure": {"cell": {"a": 6.365}, "sites": [["Ti", "4a", 0, 0, 0], ["Ta", "4b", 0.5, 0.5, 0.5], ["Nb", "4c", 0.25, 0.25, 0.25], ["Rh", "4d", 0.75, 0.75, 0.75]], "relaxed_in": "r²SCAN", "starting_structure": "a calculated one from the Alexandria database"}, "ground_state": {"method": "r²SCAN", "program": "dft", "energy_above_hull_meV_per_atom": 83, "magnetic_order": "none"}, "notes_on_the_results": {"notes": ["The mean ε₁ first rises through zero at 0.79 eV, but with an ε₂ of 68 that is too damped to count as a plasmon. The lowest zero that is sharp, or has little loss, is the plasmon at 10.65 eV.", "Up to 8 eV, the mean ε₂ of the transitions between bands has local peaks of 48 at 1.9 eV and 15 at 4.6 eV. It is already over 1 at 0.3 eV, the lowest energy that is looked at, so no onset is given. A clear window, in which it stays under 1 just above the plasmon, is looked for only where the plasmon lies under 5 eV.", "Between 0.5 and 5 eV, a small sphere of it in water absorbs with its most prominent peak at 4.08 eV, where its cross-section for each volume is 40 μm² per μm³ and ε is −2.4 + 11i. The sphere's plasmon needs ε₁ near −3.5 and a small ε₂."]}, "run_times": {"this_property": ["r²SCAN single point with independent-particle optics (4 atoms, 1,024 k-points, 69 bands, k·p interpolation between the k-points): 28 s on 4 vCPUs (Intel Xeon)."]}}